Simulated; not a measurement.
{"formula": "WSe2", "space_group": "P6_3/mmc", "property": "the gap and the moments in a hybrid functional", "method": {"name": "a hybrid functional, starting from the crystal as relaxed in r²SCAN+rVV10", "program": "dft", "settings": {"hybrid": "B3LYP"}, "run_in": "B3LYP", "as_run": ["The DFT code calculated the crystal as relaxed in r²SCAN+rVV10, with no atom moved, in B3LYP, which has 20% exact exchange at every range, with parameters fitted to molecules."], "in_general": "Bands and any moments are made self-consistent in the hybrid from the ground state's magnetic order, with atoms held and without spin–orbit coupling. The less a crystal screens, the more exact exchange it needs. In our tests against 125 nonmagnetic solids' measured gaps, HSE06 was mostly nearer where PBE0 gave under 5 eV, which averaged 0.5 too wide. PBE0 was nearer above. Beyond 6.5 eV both fell short. The DFT code gives the levels and the moments, and our own scripts find the band edges among them."}, "notes": ["The DFT code calculated the crystal as relaxed in r²SCAN+rVV10, with no atom moved, in B3LYP, which has 20% exact exchange at every range, with parameters fitted to molecules."], "values": {"band_gap_by_B3LYP_in_eV": 1.95}, "structure": {"cell": {"a": 3.3, "c": 13.149}, "sites": [["W", "2c", "1/3", "2/3", 0.25], ["Se", "4f", "1/3", "2/3", 0.6233]], "relaxed_in": "r²SCAN+rVV10", "starting_structure": "a measured one from the Crystallography Open Database"}, "notes_on_the_results": {"notes": ["Band gap (B3LYP): 1.95 eV, indirect, from Γ to a point near k = (0.18, 0.18, 0). The least direct gap is 2.34 eV, at K. r²SCAN+rVV10's own gap is 1.12 eV, and its least direct gap is 1.61 eV. Here k is in the reciprocal axes of the conventional cell."]}, "run_times": {"this_calculation": ["B3LYP single point with band energies (6 atoms, 128 k-points, bands at 3 k-points): 30 s on 16 vCPUs (Intel Xeon)."]}}